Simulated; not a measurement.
{"formula": "Ge3(PO4)F3", "space_group": "P1", "property": "Pockels effect", "method": {"name": "r²SCAN perturbation theory for χ⁽²⁾, the Raman tensors, the Born charges and the vibrations at Γ, in a clamped cell at 0 K and at low optical frequency", "program": "The DFT code, with our own scripts for combining those by Veithen, Gonze and Ghosez's formula", "known_error": "In our tests on ten bulk crystals with gaps over 1.5 eV in r²SCAN, a main entry was typically 16% from the measured one and 0.6 to 1.3 times it, but three or four times off against films of AlN and GaN, and other entries were rougher."}, "notes": ["r is in Voigt's notation, with x along a and y in the plane of a and b. Symmetry gives the entries that aren't listed, and all change sign in the inverted crystal.", "Each largest value is over all polarisations of the light and directions of the field. The field's sense, which isn't given, is the one that makes r positive, and its parts' signs follow that.", "A field E changes the refractive index n by −n³rE/2.", "The electrons' and the ions' parts are given for the six largest entries only.", "The remaining notes are on the crystal's structure and ground state.", "The gap in r²SCAN is typically 20 to 30% too narrow, by our tests."], "values": {"largest_r_pm_per_V": 4.99, "largest_n3r_pm_per_V": 24.6, "largest_n3r_over_the_permittivity_along_the_field_pm_per_V": 3.06, "of_the_largest_r": {"light_polarised": "at θ = 77° from z and φ = 167° from x", "field": "at θ = 54° from z and φ = 130° from x", "electrons_part_pm_per_V": 0.0, "ions_part_pm_per_V": 4.99, "clamped_permittivity_along_the_field": 9.22, "vibrations_that_give_most": [{"frequency_cm-1": 56, "part_pm_per_V": 2.74, "kinetic_energy": "34% on O, 33% on Ge and 29% on F"}, {"frequency_cm-1": 339, "part_pm_per_V": 0.83, "kinetic_energy": "41% on O, 36% on Ge, 13% on P and 11% on F"}, {"frequency_cm-1": 109, "part_pm_per_V": 0.78, "kinetic_energy": "44% on Ge, 33% on O and 20% on F"}]}, "of_the_largest_n3r_over_the_permittivity": {"light_polarised": "at θ = 30° from z and φ = 44° from x", "field": "at θ = 62° from z and φ = 17° from x", "refractive_index": 1.701, "r_pm_per_V": 4.42, "electrons_part_pm_per_V": 0.5, "ions_part_pm_per_V": 3.92, "clamped_permittivity_along_the_field": 7.12, "vibrations_that_give_most": [{"frequency_cm-1": 149, "part_pm_per_V": 1.81, "kinetic_energy": "67% on Ge and 24% on F"}, {"frequency_cm-1": 70, "part_pm_per_V": 0.64, "kinetic_energy": "44% on F, 39% on Ge and 15% on O"}]}, "r_pm_per_V": {"r13": 3.76, "r31": 2.74, "r62": -2.48, "r42": 2.1, "r11": -2.09, "r12": 2.0, "r43": 1.8, "r23": -1.72, "r33": 1.72, "r51": 1.53, "r63": 1.38, "r21": 0.68, "r61": 0.66, "r41": 0.48, "r22": -0.38, "r32": 0.14, "r52": -0.07, "r53": 0.05}, "electrons_parts_pm_per_V": {"r13": 0.15, "r31": 0.34, "r62": -0.06, "r42": 0.15, "r11": 0.36, "r12": 0.13}, "ions_parts_pm_per_V": {"r13": 3.61, "r31": 2.4, "r62": -2.41, "r42": 1.95, "r11": -2.44, "r12": 1.87}, "refractive_indices_for_light_polarised": {"at θ = 34° from z and φ = 139° from x": 1.687, "at θ = 84° from z and φ = 40° from x": 1.706, "at θ = 57° from z and φ = −54° from x": 1.731}}, "structure": {"cell": {"a": 4.625, "b": 6.728, "c": 6.973, "alpha": 113.21, "beta": 104.53, "gamma": 102.87}, "sites": [["Ge", "1a", 0, 0, 0], ["Ge", "1a", 0.0281, 0.4015, 0.6592], ["Ge", "1a", 0.7539, 0.6857, 0.3051], ["P", "1a", 0.4536, -0.0039, 0.6116], ["O", "1a", 0.0987, 0.9638, 0.5747], ["O", "1a", 0.4508, 0.788, 0.4095], ["O", "1a", 0.6089, 0.9953, 0.8337], ["O", "1a", 0.6142, 0.2257, 0.62], ["F", "1a", 0.2047, 0.4433, 0.9397], ["F", "1a", 0.76, 0.8808, 0.1537], ["F", "1a", 0.8916, 0.6817, 0.7885]], "relaxed_in": "r²SCAN", "starting_structure": "a calculated one from the Alexandria database"}, "ground_state": {"method": "r²SCAN", "program": "dft", "energy_above_hull_meV_per_atom": 16, "magnetic_order": "none"}, "notes_on_the_results": {"notes": ["The electrons' response keeps r²SCAN's own gap, which is about 4.7 eV on its k-mesh, though a mesh can miss the band edges. The cell is clamped, as above its acoustic resonances, so the part that a piezoelectric strain adds is left out.", "An assumed error of 0.06 eV/Å² in the force constants could change the largest r by about 0.71 pm/V.", "The product n³r is largest for about the same light and field as r."]}, "run_times": {"this_property": ["r²SCAN DFPT Raman tensors and χ⁽²⁾ with their ground state (11 atoms, 36 k-points, 80-point k-mesh for the density and further k-points of its own for the field's response): 50 s on 16 vCPUs (Intel Xeon).", "r²SCAN DFPT Γ-point phonons, permittivity and Born charges with their ground state (11 atoms, 60 k-points, further k-points of its own for the field's response): 37 s on 16 vCPUs (AMD EPYC).", "Together these used 23 vCPU-minutes."]}}